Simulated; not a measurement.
{"formula": "SbOBr", "space_group": "C2/m", "property": "refractive index and optical absorption", "method": {"name": "r²SCAN+rVV10 by independent particles, moved to HSE06's gap, without excitons, local fields, phonons or spin–orbit coupling", "program": "dft", "known_error": "In our tests on 54 crystals with direct gaps over 1.2 eV, it missed the refractive index measured below the gap by 3% on average, while Abbe numbers were about a quarter too high, and absorption near the edge was often only half the measured."}, "notes": ["Local fields would lower the index and the absorption most for light polarised perpendicular to its layers. In our tests on four layered semiconductors, that index less the one within the layers was 0.2 to 0.6 too high, so a large birefringence may be half the real one, and a small one many times too small or of the wrong sign. If p, d or f levels of Sb form a band edge, spin–orbit coupling mixes them, which can shrink the spread between polarisations.", "The onsets share the error of HSE06's gap. In our tests on 31 oxides and halides of Zn, Cd, Ga, In, Ge, Sn or Sb, HSE06's gap was nearly always narrower than the measured one, by 0.55 eV on average.", "Coordinates of k are in the reciprocal axes of the conventional cell.", "The remaining notes are on the crystal's structure and ground state.", "The gap in r²SCAN+rVV10 is typically 20 to 30% too narrow, by our tests."], "caution": "Some of these results are doubtful; see the notes after them.", "values": {"refractive_index_at_long_wavelengths": 2.33, "electronic_permittivity": 5.45, "refractive_index_at_589_nm": 2.5, "refractive_index_at_589_nm_by_polarisation": {"at 24° from c": 2.09, "along b": 2.53, "at 11° from a": 2.82}, "birefringence_at_long_wavelengths": 0.527, "birefringence_at_589_nm": 0.725, "abbe_number": null, "onset_of_direct_absorption_at_1_per_μm_eV": 2.87, "onset_above_band_gap_eV": 0.34, "onset_of_direct_absorption_at_10_per_μm_eV": 3.61, "direct_absorption_at_589_nm_per_μm": 0, "efficiency_of_an_ideal_solar_cell_0.5_μm_thick_by_direct_absorption_percent": 5.3}, "structure": {"cell": {"a": 10.613, "b": 3.694, "c": 7.43, "beta": 102.36}, "sites": [["Sb", "4i", 0.2117, 0, 0.309], ["O", "4i", 0.3321, 0, 0.5589], ["Br", "4i", 0.1043, 0, 0.7977]], "relaxed_in": "r²SCAN+rVV10", "starting_structure": "a calculated one from the Alexandria database"}, "ground_state": {"method": "r²SCAN+rVV10", "program": "dft", "energy_above_hull_meV_per_atom": 85, "magnetic_order": "none"}, "notes_on_the_results": {"notes": ["Every transition is moved up by 0.51 eV, which makes the least direct gap 2.87 eV, as in HSE06. The band gap in HSE06 is 2.53 eV, and without phonons nothing is absorbed between the two.", "The transition across r²SCAN+rVV10's least direct gap, at a point near k = (1.03, 0, −0.41), is allowed: its Kane energy 2|p|²/m is 3.17 eV, as a mean over polarisations.", "Some polarisation reaches 1 per μm at 2.87 eV, and at 3.81 eV all of them do, a spread of 0.94 eV. The first polarisation lies at 11° from a and the last nearly perpendicular to the ab plane, 88° apart.", "Up to 10 eV, the mean ε₂, smoothed by 0.1 eV, has peaks of 8.0 at 4.4 eV, 7.5 at 5.2 eV and 6.7 at 6.3 eV.", "The mean index rises by 0.1614 from 656 to 486 nm, for an Abbe number of 9.3, which doesn't count, since with phonons the crystal would absorb some of that light across its indirect gap.", "Sunlight (AM1.5G) offers 5.9 mA/cm² above the band gap of 2.53 eV, of which a film 500 nm thick on a mirror, with no reflection at its front, absorbs 2.6 by direct transitions. With only the radiative loss of a perfect absorber with that gap, a film's efficiency would be 5.3%. With so indirect a gap a real film also absorbs with a phonon's help, as silicon does, and could be far more efficient.", "Spin–orbit coupling, which is left out, narrows the least direct gap by 0.06 eV, and may move the onsets by as much.", "The remaining notes are on the crystal's structure and ground state.", "The crystal lies 85 meV per atom above another structure of this formula, one from the Materials Project in space group P2_1/c, whose strongest bonds, judged by their lengths, form a three-dimensional network."]}, "run_times": {"this_property": ["HSE06 single point with band energies (6 atoms, 81 k-points, bands at 5 k-points): 10 s on 16 vCPUs (Intel Xeon).", "r²SCAN+rVV10 single point with independent-particle optics (6 atoms, 120 k-points, 60-point k-mesh for the optics, 55 bands, k·p interpolation between the k-points): 69 s on 4 vCPUs (Intel Xeon).", "r²SCAN+rVV10 single point with independent-particle optics (6 atoms, 120 k-points, 1 k-point for the optics, 11 empty bands): 20 s on 4 vCPUs (Intel Xeon).", "Together these used 8.6 vCPU-minutes."]}}